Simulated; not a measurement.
{"series": "Responses to fields and strains: GaN with 16 X on cation sites and 8 Nb on cation sites, in a cell of 48 formula units, stress-free", "what_changes": "the element X", "about": "These values are gathered from the members' own records, and the series may have further members that aren't given here. A pair of members is compared in the methods that have both. The methods disagree on it if two put it in opposite orders, each by more than any stated margin, and it's otherwise too close to tell if one is within that margin. Signs are counted likewise. A percentage is null where the mean size is within the margin. Agreement between methods doesn't show that they're right.", "quantities": [{"quantity": "the wurtzite phase's static permittivity along c", "methods_and_checks": ["DFT, for one domain at 0 K, from structures that the learned potential PET-MAD proposed. Each functional has its own relaxations. Against measurements, the static permittivity of stress-free cells in r²SCAN+rVV10 had errors of +0 to +1% (2 values) in GaN."], "members": [{"member": "Mg", "r²SCAN+rVV10": 13.39, "r²SCAN": 13.4, "PBEsol": 14.45, "LDA": 14.23, "HSE06": 13.11}, {"member": "Ca", "r²SCAN+rVV10": 15.24, "r²SCAN": 17.36, "PBEsol": 16.3, "LDA": 15.97, "HSE06": 16.03}, {"member": "Zn", "r²SCAN+rVV10": 15.35, "r²SCAN": 15.45, "PBEsol": 16.69, "LDA": 16.35, "HSE06": 14.97}], "agreement": {"margin": 0.05, "all methods": {"on_each_member's_sign": {"agree": 3, "disagree": 0}, "on_each_pair's_order": {"agree": 2, "disagree": 1}}, "r²SCAN against r²SCAN+rVV10": {"on_each_member's_sign": {"agree": 3, "disagree": 0}, "on_each_pair's_order": {"agree": 2, "disagree": 1}, "mean_difference": 0.743, "mean_absolute_difference_as_percent_of_the_mean_size": 5.1, "mean_absolute_difference_in_changes_between_members_as_percent_of_their_mean_size": 107.7}, "PBEsol against r²SCAN+rVV10": {"on_each_member's_sign": {"agree": 3, "disagree": 0}, "on_each_pair's_order": {"agree": 3, "disagree": 0}, "mean_difference": 1.15, "mean_absolute_difference_as_percent_of_the_mean_size": 7.9, "mean_absolute_difference_in_changes_between_members_as_percent_of_their_mean_size": 14.3}, "LDA against r²SCAN+rVV10": {"on_each_member's_sign": {"agree": 3, "disagree": 0}, "on_each_pair's_order": {"agree": 3, "disagree": 0}, "mean_difference": 0.857, "mean_absolute_difference_as_percent_of_the_mean_size": 5.8, "mean_absolute_difference_in_changes_between_members_as_percent_of_their_mean_size": 13.8}, "HSE06 against r²SCAN+rVV10": {"on_each_member's_sign": {"agree": 3, "disagree": 0}, "on_each_pair's_order": {"agree": 2, "disagree": 1}, "mean_difference": 0.0433, "mean_absolute_difference_as_percent_of_the_mean_size": 3.3, "mean_absolute_difference_in_changes_between_members_as_percent_of_their_mean_size": 59.7}}}, {"quantity": "the wurtzite phase's e33, in C/m²", "methods_and_checks": ["DFT, for one domain at 0 K, from structures that the learned potential PET-MAD proposed. Each functional has its own relaxations. This quantity wasn't checked against measurements in GaN."], "members": [{"member": "Mg", "r²SCAN+rVV10": 1.79, "r²SCAN": 1.63, "PBEsol": 1.78, "LDA": 2.02, "HSE06": 1.6}, {"member": "Ca", "r²SCAN+rVV10": 1.24, "r²SCAN": 0.51, "PBEsol": 1.11, "LDA": 1.88, "HSE06": 0.11}, {"member": "Zn", "r²SCAN+rVV10": 1.47, "r²SCAN": 1.29, "PBEsol": 1.48, "LDA": 1.72, "HSE06": 1.19}], "agreement": {"margin": 0.015, "all methods": {"on_each_member's_sign": {"agree": 3, "disagree": 0}, "on_each_pair's_order": {"agree": 2, "disagree": 1}}, "r²SCAN against r²SCAN+rVV10": {"on_each_member's_sign": {"agree": 3, "disagree": 0}, "on_each_pair's_order": {"agree": 3, "disagree": 0}, "mean_difference": -0.357, "mean_absolute_difference_as_percent_of_the_mean_size": 23.8, "mean_absolute_difference_in_changes_between_members_as_percent_of_their_mean_size": 103.6}, "PBEsol against r²SCAN+rVV10": {"on_each_member's_sign": {"agree": 3, "disagree": 0}, "on_each_pair's_order": {"agree": 3, "disagree": 0}, "mean_difference": -0.0433, "mean_absolute_difference_as_percent_of_the_mean_size": 3.3, "mean_absolute_difference_in_changes_between_members_as_percent_of_their_mean_size": 25.5}, "LDA against r²SCAN+rVV10": {"on_each_member's_sign": {"agree": 3, "disagree": 0}, "on_each_pair's_order": {"agree": 2, "disagree": 1}, "mean_difference": 0.373, "mean_absolute_difference_as_percent_of_the_mean_size": 24.9, "mean_absolute_difference_in_changes_between_members_as_percent_of_their_mean_size": 74.5}, "HSE06 against r²SCAN+rVV10": {"on_each_member's_sign": {"agree": 3, "disagree": 0}, "on_each_pair's_order": {"agree": 3, "disagree": 0}, "mean_difference": -0.533, "mean_absolute_difference_as_percent_of_the_mean_size": 35.6, "mean_absolute_difference_in_changes_between_members_as_percent_of_their_mean_size": 170.9}}}, {"quantity": "the wurtzite phase's d33 with its plane clamped, in pm/V", "methods_and_checks": ["DFT, for one domain at 0 K, from structures that the learned potential PET-MAD proposed. Each functional has its own relaxations. This quantity wasn't checked against measurements in GaN."], "members": [{"member": "Mg", "r²SCAN+rVV10": 8.92, "r²SCAN": 8.05, "PBEsol": 9.55, "LDA": 10.59, "HSE06": 7.89}, {"member": "Ca", "note": "Its own record lists a doubt. The wurtzite phase's softest strain has a modulus of 8 GPa in r²SCAN+rVV10, 24 GPa in r²SCAN, 31 GPa in PBEsol, 39 GPa in LDA and 27 GPa in HSE06, so the constants d that involve it are uncertain.", "r²SCAN+rVV10": 12.82, "r²SCAN": 5.17, "PBEsol": 10.86, "LDA": 14.56, "HSE06": 1.11}, {"member": "Zn", "r²SCAN+rVV10": 5.82, "r²SCAN": 5.16, "PBEsol": 6.2, "LDA": 6.86, "HSE06": 4.84}], "agreement": {"margin": 0.05, "all methods": {"on_each_member's_sign": {"agree": 3, "disagree": 0}, "on_each_pair's_order": {"agree": 1, "disagree": 2}}, "r²SCAN against r²SCAN+rVV10": {"on_each_member's_sign": {"agree": 3, "disagree": 0}, "on_each_pair's_order": {"agree": 1, "disagree": 1, "too_close_to_tell": 1}, "mean_difference": -3.06, "mean_absolute_difference_as_percent_of_the_mean_size": 33.3, "mean_absolute_difference_in_changes_between_members_as_percent_of_their_mean_size": 99.9}, "PBEsol against r²SCAN+rVV10": {"on_each_member's_sign": {"agree": 3, "disagree": 0}, "on_each_pair's_order": {"agree": 3, "disagree": 0}, "mean_difference": -0.317, "mean_absolute_difference_as_percent_of_the_mean_size": 10.8, "mean_absolute_difference_in_changes_between_members_as_percent_of_their_mean_size": 37.0}, "LDA against r²SCAN+rVV10": {"on_each_member's_sign": {"agree": 3, "disagree": 0}, "on_each_pair's_order": {"agree": 3, "disagree": 0}, "mean_difference": 1.48, "mean_absolute_difference_as_percent_of_the_mean_size": 16.1, "mean_absolute_difference_in_changes_between_members_as_percent_of_their_mean_size": 10.0}, "HSE06 against r²SCAN+rVV10": {"on_each_member's_sign": {"agree": 3, "disagree": 0}, "on_each_pair's_order": {"agree": 1, "disagree": 2}, "mean_difference": -4.57, "mean_absolute_difference_as_percent_of_the_mean_size": 49.8, "mean_absolute_difference_in_changes_between_members_as_percent_of_their_mean_size": 153.3}}}, {"quantity": "the wurtzite phase's thickness coupling kt², in %", "methods_and_checks": ["DFT, for one domain at 0 K, from structures that the learned potential PET-MAD proposed. Each functional has its own relaxations. This quantity wasn't checked against measurements in GaN."], "members": [{"member": "Mg", "r²SCAN+rVV10": 11.8, "r²SCAN": 10.0, "PBEsol": 11.7, "LDA": 14.5, "HSE06": 9.8}, {"member": "Ca", "r²SCAN+rVV10": 10.6, "r²SCAN": 1.7, "PBEsol": 7.7, "LDA": 16.2, "HSE06": 0.1}, {"member": "Zn", "r²SCAN+rVV10": 5.9, "r²SCAN": 4.7, "PBEsol": 5.8, "LDA": 7.6, "HSE06": 4.2}], "agreement": {"margin": 0.15, "all methods": {"on_each_member's_sign": {"agree": 2, "disagree": 0, "too_close_to_tell": 1}, "on_each_pair's_order": {"agree": 1, "disagree": 2}}, "r²SCAN against r²SCAN+rVV10": {"on_each_member's_sign": {"agree": 3, "disagree": 0}, "on_each_pair's_order": {"agree": 2, "disagree": 1}, "mean_difference": -3.97, "mean_absolute_difference_as_percent_of_the_mean_size": 42.0, "mean_absolute_difference_in_changes_between_members_as_percent_of_their_mean_size": 130.5}, "PBEsol against r²SCAN+rVV10": {"on_each_member's_sign": {"agree": 3, "disagree": 0}, "on_each_pair's_order": {"agree": 3, "disagree": 0}, "mean_difference": -1.03, "mean_absolute_difference_as_percent_of_the_mean_size": 11.0, "mean_absolute_difference_in_changes_between_members_as_percent_of_their_mean_size": 47.5}, "LDA against r²SCAN+rVV10": {"on_each_member's_sign": {"agree": 3, "disagree": 0}, "on_each_pair's_order": {"agree": 2, "disagree": 1}, "mean_difference": 3.33, "mean_absolute_difference_as_percent_of_the_mean_size": 35.3, "mean_absolute_difference_in_changes_between_members_as_percent_of_their_mean_size": 66.1}, "HSE06 against r²SCAN+rVV10": {"on_each_member's_sign": {"agree": 2, "disagree": 0, "too_close_to_tell": 1}, "on_each_pair's_order": {"agree": 2, "disagree": 1}, "mean_difference": -4.73, "mean_absolute_difference_as_percent_of_the_mean_size": 50.2, "mean_absolute_difference_in_changes_between_members_as_percent_of_their_mean_size": 149.2}}}, {"quantity": "the wurtzite phase's C33, in GPa", "methods_and_checks": ["DFT, for one domain at 0 K, from structures that the learned potential PET-MAD proposed. Each functional has its own relaxations. Against measurements, the stiffness of stress-free cells in r²SCAN+rVV10 had errors of −2 to +5% (5 values) in GaN."], "members": [{"member": "Mg", "r²SCAN+rVV10": 200.0, "r²SCAN": 203.0, "PBEsol": 186.0, "LDA": 191.0, "HSE06": 202.0}, {"member": "Ca", "r²SCAN+rVV10": 97.0, "r²SCAN": 99.0, "PBEsol": 102.0, "LDA": 129.0, "HSE06": 98.0}, {"member": "Zn", "r²SCAN+rVV10": 252.0, "r²SCAN": 251.0, "PBEsol": 238.0, "LDA": 251.0, "HSE06": 247.0}], "agreement": {"margin": 1.5, "all methods": {"on_each_member's_sign": {"agree": 3, "disagree": 0}, "on_each_pair's_order": {"agree": 3, "disagree": 0}}, "r²SCAN against r²SCAN+rVV10": {"on_each_member's_sign": {"agree": 3, "disagree": 0}, "on_each_pair's_order": {"agree": 3, "disagree": 0}, "mean_difference": 1.33, "mean_absolute_difference_as_percent_of_the_mean_size": 1.1, "mean_absolute_difference_in_changes_between_members_as_percent_of_their_mean_size": 2.6}, "PBEsol against r²SCAN+rVV10": {"on_each_member's_sign": {"agree": 3, "disagree": 0}, "on_each_pair's_order": {"agree": 3, "disagree": 0}, "mean_difference": -7.67, "mean_absolute_difference_as_percent_of_the_mean_size": 6.0, "mean_absolute_difference_in_changes_between_members_as_percent_of_their_mean_size": 12.3}, "LDA against r²SCAN+rVV10": {"on_each_member's_sign": {"agree": 3, "disagree": 0}, "on_each_pair's_order": {"agree": 3, "disagree": 0}, "mean_difference": 7.33, "mean_absolute_difference_as_percent_of_the_mean_size": 7.7, "mean_absolute_difference_in_changes_between_members_as_percent_of_their_mean_size": 26.5}, "HSE06 against r²SCAN+rVV10": {"on_each_member's_sign": {"agree": 3, "disagree": 0}, "on_each_pair's_order": {"agree": 3, "disagree": 0}, "mean_difference": -0.667, "mean_absolute_difference_as_percent_of_the_mean_size": 1.5, "mean_absolute_difference_in_changes_between_members_as_percent_of_their_mean_size": 4.5}}}]}